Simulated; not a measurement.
{"formula": "BaCaFeF7", "space_group": "P2_1/c", "property": "refractive index and optical absorption", "method": {"name": "r²SCAN+U by independent particles, moved to HSE06's gap, without excitons, local fields, phonons or spin–orbit coupling", "program": "dft", "known_error": "We have no test on magnets, and in our tests on 54 other crystals with direct gaps over 1.2 eV, it missed the refractive index measured below the gap by 3% on average."}, "notes": ["In a magnet one shift for all transitions is crude, and those within an ion's own shell, which colour many such crystals, are missing.", "The onsets share the error of HSE06's gap. In our tests on 44 magnetic insulators of 3d metals, HSE06 missed the measured gap, mostly an edge of absorption, by 0.7 eV on average, and was usually too wide.", "Coordinates of k are in the reciprocal axes of the conventional cell.", "The remaining notes are on the crystal's structure and ground state.", "In our tests on five chlorides and bromides, the gap in r²SCAN with a U was up to 1.5 eV too narrow. We have tested no fluoride, whose gap may be several eV too narrow.", "r²SCAN+U can choose the wrong magnetic order, or give one to a crystal that really has none."], "caution": "Some of these results are doubtful; see the notes after them.", "structure": {"cell": {"a": 5.561, "b": 10.857, "c": 9.468, "beta": 92.18}, "sites": [["Ba", "4e", 0.2291, 0.1547, 0.4781], ["Ca", "4e", 0.2193, 0.573, 0.363], ["Fe", "4e", 0.3008, 0.6532, 0.7042], ["F", "4e", 0.0211, 0.7375, 0.7725], ["F", "4e", 0.1044, 0.5214, 0.1459], ["F", "4e", 0.1518, -0.0119, 0.1094], ["F", "4e", 0.2181, 0.7349, 0.5256], ["F", "4e", 0.4087, 0.1083, 0.8997], ["F", "4e", 0.4013, 0.5553, 0.8611], ["F", "4e", 0.4951, 0.7072, 0.2734]], "relaxed_in": "r²SCAN+U (U = 2.5 eV on Fe)", "starting_structure": "a calculated one from the Materials Project"}, "values": {"refractive_index_at_long_wavelengths": 1.53, "electronic_permittivity": 2.34, "refractive_index_at_589_nm": 1.54, "refractive_index_at_589_nm_by_polarisation": {"at 26° from a": 1.53, "along b": 1.55, "at 28° from c": 1.55}, "birefringence_at_long_wavelengths": 0.021, "birefringence_at_589_nm": 0.023, "abbe_number": 62, "onset_of_direct_absorption_at_1_per_μm_eV": 5.55, "onset_above_band_gap_eV": 0.3, "onset_of_direct_absorption_at_10_per_μm_eV": 6.46, "direct_absorption_at_589_nm_per_μm": 0, "efficiency_of_an_ideal_solar_cell_0.5_μm_thick_by_direct_absorption_percent": 0.0}, "ground_state": {"method": "r²SCAN+U", "program": "dft", "energy_above_hull_meV_per_atom": 27, "magnetic_order": "antiferromagnetic", "kind_of_order_is_decided_in_this_method": false}, "notes_on_the_results": {"notes": ["Every transition is moved up by 1.35 eV, which makes the least direct gap 5.26 eV, as in HSE06. That is also its band gap, to within 0.02 eV.", "The transition across r²SCAN+U's least direct gap, at a point near k = (0.17, 0.1, 0.15), is forbidden or nearly so: its Kane energy 2|p|²/m is under 0.01 eV. No transition at that point up to 3.0 eV higher has a mean Kane energy of 1 eV.", "Some polarisation reaches 1 per μm at 5.35 eV, but from 5.37 to 5.54 eV none does, and only at 5.74 eV do they all. The first polarisation lies at 35° from c and the last at 36° from a, 86° apart. In between, the strongest absorption falls back to 0.03 per μm, at 5.44 eV.", "Up to 12 eV, the mean ε₂, smoothed by 0.1 eV, has peaks of 1.2 at 6.9 eV, 1.2 at 7.7 eV and 1.2 at 9.2 eV.", "A weaker band lies below the main absorption, and the onset at 1 per μm may be either's.", "The remaining notes are on the crystal's structure and ground state.", "The crystal's relaxation moved far from the starting structure.", "Another structure of this formula, one built by analogy with a form of BaCaCrF₇, in space group P2/c, lies 24 meV per atom below the crystal.", "The magnetic order is undecided, since the lowest states are too close to rank with confidence.", "The gap depends on the order: in r²SCAN+U and on the same k-points, another state, with a net moment of 2.5 μB per formula unit, has a gap that is 0.06 eV narrower."]}, "run_times": {"this_property": ["HSE06 single point with band energies (40 atoms, 12 k-points, bands at 8 k-points, spin-polarised): 2.3 min on 32 vCPUs (AMD EPYC).", "r²SCAN+U single point with independent-particle optics (40 atoms, 72 k-points, 351 bands, k·p interpolation between the k-points, spin-polarised): 8.2 min on 16 vCPUs (Intel Xeon).", "r²SCAN+U single point with independent-particle optics (40 atoms, 72 k-points, 1 k-point for the optics, 130 empty bands, spin-polarised): 2.0 min on 16 vCPUs (AMD EPYC).", "Together these used 4.0 vCPU-hours."]}}